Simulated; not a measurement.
{"formula": "BaLa2S4", "space_group": "Cmcm", "property": "relaxed structure and formation energy", "method": {"name": "r²SCAN+rVV10", "program": "dft"}, "notes": ["A learned potential took the relaxation's first steps, and DFT finished it. No distortion of lower symmetry was looked for, except any that an order of spins or orbitals brings, so the crystal may be unstable against one.", "The hull is built from a list of measured and predicted phases of these elements, in the same method. Most of those were relaxed by a learned potential and then loosely by DFT, which in a few left the potential's cell as it was.", "A label such as S1 counts that element's sites, in the structure's order.", "The formation energy is relative to bcc Ba, double hcp La and orthorhombic S₈.", "The gap in r²SCAN+rVV10 is typically 20 to 30% too narrow, by our tests."], "structure": {"cell": {"a": 4.213, "b": 13.908, "c": 13.899}, "sites": [["Ba", "4c", 0, 0.1131, 0.25], ["La", "8f", 0, 0.3665, 0.0695], ["S", "4a", 0, 0, 0], ["S", "4c", 0, 0.4533, 0.25], ["S", "8f", 0, 0.2677, 0.6143]], "relaxed_in": "r²SCAN+rVV10", "before_relaxation": {"source": "a calculated one from the Alexandria database", "space_group": "Cmcm", "cell": {"a": 4.24, "b": 13.992, "c": 13.977}, "sites": [["Ba", "4c", 0, 0.1122, 0.25], ["La", "8f", 0, 0.3668, 0.0694], ["S", "4a", 0, 0, 0], ["S", "4c", 0, 0.4523, 0.25], ["S", "8f", 0, 0.2664, 0.6129]]}}, "values": {"formation_energy_eV_per_atom": -2.489, "energy_above_hull_meV_per_atom": 38, "cohesive_energy_eV_per_atom": 5.77, "band_gap_eV": 1.94, "gap_is_direct": false, "least_direct_gap_eV": 2.01, "density_g_per_cm3": 4.43, "volume_Å3_per_atom": 29.09, "magnetic_order": "none", "dimensions_of_bonding": 3, "is_polar": false, "nearest_neighbours_Å": {"La–S": 2.78, "Ba–S": 3.06}, "neighbours": {"Ba": "8 S (2 at 3.06, 4 at 3.28 and 2 at 3.81 Å)", "La": "6 S at 2.78 to 2.97 Å [LaS₆ octahedron, angles 83 to 95°]", "S1": "4 La at 2.97 Å and 2 Ba at 3.81 Å", "S2": "2 La at 2.78 Å and 2 Ba at 3.06 Å", "S3": "3 La (2 at 2.88 and 1 at 2.90 Å) and 2 Ba at 3.28 Å"}, "lowest_mixture_of_other_formulas": [{"formula": "La2S3", "space_group": "Pnma", "share_of_atoms": 0.714, "formation_energy_eV_per_atom": -2.538, "structure_is_from": "the Materials Project"}, {"formula": "BaS", "space_group": "Fm-3m", "share_of_atoms": 0.286, "formation_energy_eV_per_atom": -2.448, "structure_is_from": "the Materials Project"}], "energy_above_that_mixture_meV_per_atom": 24}, "measured": ["Measured on BaLa2S4 (Th3P4 type, I-43d): density 5.09 g/cm³ (X-ray density)."], "notes_on_the_results": {"notes": ["Through its 8 S, Ba shares faces with 2 Ba, edges with 10 La, and corners with 2 Ba and 4 La. Through its 6 S, La shares edges with 5 Ba and 5 La, and corners with 2 Ba and 3 La (La–S–La 129 to 180°).", "The crystal lies 38 meV per atom above another structure of this formula, one built by analogy with a form of BaNd₂S₄, in space group Pnma. That structure has a formation energy of −2.527 eV per atom and 27.7 Å³ per atom, and is listed with 28 atoms in its primitive cell. On its own mesh of k-points, that structure's gap is 2.2 eV in r²SCAN+rVV10.", "No moments survive from a start with parallel spins.", "The band gap is indirect, from Γ to the zone-boundary point k = (0, 1, 0). The least direct gap lies at the zone-boundary point k = (0, 1, 0). Here k is in the reciprocal axes of the conventional cell."], "on_the_method": {"known_error": "On compounds with a large volume per atom in our tests, it missed measured formation enthalpies by 0.06 eV per atom and volumes by 1.7% on average. Its competing phases and elements may have used any of our builds. Put on one zero, their energies agreed within 0.13 meV per atom in nine of ten, but about one magnetic run in fifty ended in another state."}}, "run_times": {"relaxation_and_ground_state": ["The learned potential PET-MAD, first guess at the structure, which DFT may not use (14 atoms): 18 s on 4 vCPUs (AMD EPYC).", "r²SCAN+rVV10 single point, 2 runs (14 atoms): 20 s (24 k-points, spin-polarised) and 25 s (96 k-points) on 4 vCPUs (AMD EPYC).", "r²SCAN+rVV10 relaxation (14 atoms, 24 k-points, 5 steps): 12 s on 16 vCPUs (AMD EPYC).", "r²SCAN+rVV10 single point with band energies (14 atoms, 24 k-points, bands at 60 k-points): 11 s on 16 vCPUs (AMD EPYC).", "r²SCAN+rVV10 single point with band energies (14 atoms, 24 k-points, bands at 11 k-points): 11 s on 4 vCPUs (AMD EPYC).", "Together these used 11 vCPU-minutes."]}}